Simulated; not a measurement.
{"formula": "Ba2PtAg3Sn4", "space_group": "P-4m2", "property": "Mössbauer parameters", "of": {"nucleus": "119Sn"}, "method": {"name": "r²SCAN", "program": "dft", "known_error": "In our tests its isomer shifts missed 27 measured ones by 0.12 mm/s on average, and its splittings were typically a quarter off, and too large for tin(II)."}, "notes": ["The parameters are for atoms at rest. Velocities are for the γ ray of 23.87 keV. The splitting has the sign of eQVzz, for the excited level's tabulated quadrupole moment Q of −132 mb (Stone, IAEA, INDC(NDS)-0833, 2021). A site's number counts its element's sites in the structure's order.", "The isomer shift is against CaSnO₃ or SnO₂, from the density at the nucleus by a straight line that is fitted to the measured shifts of 27 sites. How well it ranks similar crystals hasn't been tested.", "Spin–orbit coupling is left out, which can move the gradients at and beside Pt and Sn. In our tests it moved some heavy elements' by next to nothing, and Bi's in Bi₂Se₃ by over half."], "values": {"sites": {"Sn1": {"isomer_shift_mm_per_s": 2.24, "quadrupole_splitting_mm_per_s": 1.48, "Vzz_1e21_V_per_m2": -17.9, "asymmetry": 0, "Vzz_axis": "along c"}, "Sn2": {"isomer_shift_mm_per_s": 2.25, "quadrupole_splitting_mm_per_s": 1.45, "Vzz_1e21_V_per_m2": -17.5, "asymmetry": 0, "Vzz_axis": "along c"}, "Sn3": {"isomer_shift_mm_per_s": 1.87, "quadrupole_splitting_mm_per_s": -0.15, "Vzz_1e21_V_per_m2": 1.8, "asymmetry": 0.11, "Vzz_axis": "along c (towards a neighbouring Ag)"}}, "mean_isomer_shift_mm_per_s": 2.06}, "structure": {"cell": {"a": 4.817, "c": 11.312}, "sites": [["Ba", "2g", 0, 0.5, 0.242], ["Pt", "1a", 0, 0, 0], ["Ag", "1b", 0.5, 0.5, 0], ["Ag", "2g", 0, 0.5, 0.6376], ["Sn", "1c", 0.5, 0.5, 0.5], ["Sn", "1d", 0, 0, 0.5], ["Sn", "2g", 0, 0.5, 0.8851]], "relaxed_in": "r²SCAN", "starting_structure": "a calculated one from the Alexandria database"}, "ground_state": {"method": "r²SCAN", "program": "dft", "energy_above_hull_meV_per_atom": 55, "magnetic_order": "none"}, "notes_on_the_results": {"notes": ["At Sn3, a coarser mesh of k-points changes the quadrupole splitting by 0.03 mm/s.", "By Löwdin's projections, Sn1's valence shell holds 1.55 s and 2.85 p electrons, of which the p orbital along the axis of Vzz holds 1.13 electrons, and the two across it 0.86 each on average; Sn2's valence shell holds 1.56 s and 2.86 p electrons, of which the p orbital along the axis of Vzz holds 1.12 electrons, and the two across it 0.87 each on average; Sn3's valence shell holds 1.46 s and 2.99 p electrons, of which the p orbital along the axis of Vzz holds 1.00 electrons, and the two across it 1.00 each on average. These counts move charge from anions to cations, so they compare only between sites with like neighbours, and to about 0.03 electron. In our tests such counts followed large changes of a gradient, but not always those of about 10%. In a few test crystals an s electron was worth about +3.6 mm/s of shift, and a p electron −0.4."]}, "run_times": {"this_property": ["r²SCAN single point with electric field gradients, 2 runs (10 atoms): 20 s (726 k-points) and 32 s (1,440 k-points) on 16 vCPUs (AMD EPYC).", "r²SCAN single point (10 atoms, 300 k-points): 45 s on 4 vCPUs (AMD EPYC).", "Together these used 17 vCPU-minutes."]}}